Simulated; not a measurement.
{"step": "(Cp)* → cyclo[CCHCHCHCH]* + H*", "abbreviations": {"Cp": "cyclopentadienyl, C5H5"}, "face": "ε-TaN(10-11)", "about": "Part of a network of reactions for the thermal atomic layer deposition of TaN on itself. The slab was cut from the crystal at rev-vdW-DF2's lattice (a = 5.210, c = 2.913 Å), and is 9.2 Å thick, with its lowest 58% of atoms held and N outermost. In rev-vdW-DF2 it had the lowest surface energy of 12 endings with the film's own formula, of 4 low-index faces that aren't polar, each in its smallest cell. In rev-vdW-DF2's tests of this slab with Cl, CO and an adatom, a finer k-mesh than the energies' moved an energy of adsorption by up to 0.02 eV (0.7%), a wider cell (where the site was the same) by 0.006 eV (0.3%), and more held layers by 0.03 eV (1.1%), where the percentages are of those energies' mean size. Vibrations are taken on a rigid slab, so by the reduced mass the stretch of a bond to one of its N, other than H's, can be a quarter or more too low. The film is taken to be this form of the crystal, though it may grow in another, or be amorphous.", "method": "Plane-wave PAW DFT in our DFT code. rev-vdW-DF2 made the structures and vibrations, from starts that learned potentials proposed, and r²SCAN+rVV10, optB88-vdW and RPBE are single points on those structures. optB88-vdW is close kin to rev-vdW-DF2, so their agreement shows little, and RPBE has no dispersion, so it binds large fragments too weakly. A star marks what is adsorbed. Each fragment is alone in its cell on a clean face, where a film that grows is crowded and rough. Energies are electronic, with no zero-point energy unless they say so. The slab is Ta48N48, with its lowest 56 atoms held, in a cell of 1.12 nm² by 25 Å, with a dipole correction. Its k-mesh is 2×2 shifted for structures and 3×3 shifted for energies, which are extrapolated from a Gaussian smearing of 0.2 eV. Each energy had a search for lower electronic states. rev-vdW-DF2's also tested for a magnet, and the other methods have spin only where it found one. Wavenumbers are with the slab held still, so by the reduced mass the stretch of a bond to one of its atoms is too low, by up to about half where that atom is much the lighter. Reactants and products are each at their lowest found, and apart, from runs that aren't among those timed here. Atoms count as bonded within 1.22 times the sum of their covalent radii plus 0.1 Å, and hollows of different stacking aren't told apart.", "search": "The learned potential PET-MAD began 18 scans and 40 guesses with the bonds half made, and refined the lowest, which it also tried at 24 other places. Another learned potential climbed from 32 copies of the lowest tops. DFT tried 2 of the lowest paths, and a lower one may exist. Moves between sites and conformers are taken to be faster than the step. One calculator jumped between all these structures, which is the likely cause of any warning on its trajectory's energy.", "known_errors": ["Against 15 barriers of small molecules on Ru, Rh, Ir and NiAl, derived from measurements (three are those of functionals that match molecular beams, one of them RPBE), the mean absolute error was 0.41 eV (46% of the mean size) in rev-vdW-DF2, 0.50 (55%) in r²SCAN+rVV10, 0.35 (39%) in optB88-vdW and 0.16 (18%) in RPBE. On average rev-vdW-DF2 put the 7 from the gas 0.56 eV (77%) too low, the 5 splittings on the surface 0.29 eV (31%) too low and the 3 recombinations 0.28 eV (22%) too high. In rev-vdW-DF2, 29 differences between them of over 0.2 eV (0.87 on average) were 58% off, and 86% had the right sign. So rev-vdW-DF2 missed our pass mark (0.2 eV and 25%, with differences under 50% off and 85% right in sign). RPBE met it. Trends between faces are barely tested. No measured case had a halogen, a precursor or a large ligand, or was on Mo or a silicide.", "A random 162 steps were searched again on PET-MAD alone, about three times as hard and from another seed. In rev-vdW-DF2 its top was over 0.1 eV lower (about 14% of a typical barrier) in 24, and that much higher in 11. Only 10 of the lower ones were converged saddles that lead to the products, and those were at most 0.5 eV lower.", "As a test of the program alone, VASP made r²SCAN+rVV10 single points on the same structures for 1099 steps of smaller fragments without spin. Its barriers differed from our DFT code's by a mean 0.004 eV (0.6% of their mean size), and by at most 0.03."], "outcome": "The top is a saddle that was converged on DFT's forces, with a negative curvature along its mode. DFT relaxations from its two sides gave the structures before and after it. Those could stop at 0.05 eV/Å, so either may be a shelf and no true minimum.", "top_above_the_reactants_eV": {"rev-vdW-DF2": 0.79, "r²SCAN+rVV10": 0.83, "optB88-vdW": 0.78, "RPBE": 0.81, "range": "0.05 eV, 6% of their mean size (0.05 eV without RPBE)"}, "reaction_energy_eV": {"rev-vdW-DF2": -0.78, "r²SCAN+rVV10": -0.8, "optB88-vdW": -0.82, "RPBE": -0.88, "range": "0.10 eV, 12% of their mean size (0.04 eV without RPBE)", "signs": "agree"}, "rates": {"about": "By transition-state theory, at kT/h over the highest in free energy of the top and the two sides, with no tunnelling, diffusion or count of equivalent paths. Where two fragments meet, a constant is per site, and is to be multiplied by both coverages. The adsorbate's atoms vibrate harmonically on a rigid slab, with imaginary modes and those under 50 cm⁻¹ raised to that, which understates the entropy of what is loosely bound.", "°C": [200, 300, 400], "forward": {"rev-vdW-DF2_zero_point_change_to_the_top_eV": -0.14, "rev-vdW-DF2_prefactor_over_the_top_at_300_°C_per_s": "9.7e+12", "log10_rate_constant_per_s": {"rev-vdW-DF2": [6.0, 7.3, 8.2], "r²SCAN+rVV10": [5.5, 6.9, 7.9], "optB88-vdW": [6.1, 7.3, 8.2], "RPBE": [5.7, 7.1, 8.0], "range": [0.6, 0.4, 0.3], "range_without_RPBE": [0.6, 0.4, 0.3]}}, "backward": {"rev-vdW-DF2_zero_point_change_to_the_top_eV": -0.12, "rev-vdW-DF2_prefactor_over_the_top_at_300_°C_per_s": "1.6e+13", "log10_rate_constant_per_s": {"rev-vdW-DF2": [-2.3, 0.5, 2.4], "r²SCAN+rVV10": [-3.0, -0.1, 2.0], "optB88-vdW": [-2.6, 0.2, 2.3], "RPBE": [-3.7, -0.6, 1.5], "range": [1.4, 1.1, 0.9], "range_without_RPBE": [0.7, 0.6, 0.4]}}}, "in_rev-vdW-DF2": {"apart": {"(Cp)*": "C to 1 Ta (×2); C to 2 Ta; C to 3 Ta", "cyclo[CCHCHCHCH]*": "C to 2 Ta (×2); C to 1 Ta (×3)", "H*": "H to 2 Ta"}, "along_the_path": {"before": {"eV_against_the_top_on_the_structures_mesh": -0.78, "parting_C9–H10_Å": 1.13, "bonded": "C to 1 Ta (×2); C to 2 Ta; C to 3 Ta; H to 1 Ta"}, "top": {"eV_against_the_top_on_the_structures_mesh": 0.0, "parting_C9–H10_Å": 1.72, "bonded": "C to 1 Ta (×2); C to 2 Ta; C to 3 Ta; H to 1 Ta"}, "after": {"eV_against_the_top_on_the_structures_mesh": -1.08, "parting_C9–H10_Å": 3.41, "bonded": "C to 1 Ta (×2); C to 2 Ta; C to 3 Ta; H to 2 Ta"}}, "at_the_top": {"bonds_to_the_slab_Å": {"C1–Ta(s)": [2.33], "C5–Ta(s)": [2.36], "C7–Ta(s)": [2.42, 2.54], "C9–Ta(s)": [2.4, 2.58, 2.63], "H10–Ta(s)": [1.87]}, "own_bonds_Å": {"C1–C3": 1.42, "C3–C5": 1.4, "C5–C7": 1.48, "C1–C9": 1.45, "C7–C9": 1.5}, "bader_charge_e": -1.23, "bader_charges_e": {"C1": -0.22, "C3": -0.04, "C5": -0.25, "C7": -0.37, "C9": -0.39}, "work_function_eV": {"clean": 4.28, "with_it": 4.04}, "d_band_centre_of_the_bonded_atoms_when_clean_eV": 0.9, "largest_move_of_a_slab_atom_Å": 0.18, "wavenumbers_cm-1": "952i 108 192 213 258 311 336 576 608 632 697 746 765 786 815 873 917 982 1043 1063 1111 1187 1281 1344 1416 1546 3058 3059 3105 3127", "structure_Å": "C1 0.00 0.00 1.37; H2 -0.87 -0.62 1.60; C3 0.21 1.30 1.91; H4 -0.55 1.90 2.40; C5 1.55 1.67 1.74; H6 2.07 2.44 2.31; C7 2.22 0.57 1.01; H8 3.27 0.34 1.24; C9 1.22 -0.53 0.79; H10 1.16 -2.15 1.35; Ta(s) -0.72 -0.07 -0.85; Ta(s) 1.52 2.52 -0.46; Ta(s) 2.82 -0.07 -1.24; Ta(s) 1.54 -2.56 -0.43"}}, "run_times": ["a search for a fragment's poses with the learned potential PET-MAD (106 atoms): 510 s on 16 vCPUs (AMD EPYC).", "a search for a step's saddles with the learned potential PET-MAD (106 atoms): 1,020 s on 16 vCPUs (Intel Xeon).", "rev-vdW-DF2 search for a saddle and its ends in our DFT code, with the learned potential PET-MAD choosing the steps (106 atoms): 2,447 s on 16 vCPUs (Intel Xeon).", "rev-vdW-DF2 relaxation of a slab in our DFT code (96 atoms): 72 s on 16 vCPUs (AMD EPYC).", "rev-vdW-DF2 single point on a slab in our DFT code, with a search for lower electronic states, 3 runs (96 to 106 atoms): 51 to 1,874 s each on 16 vCPUs (Intel Xeon).", "r²SCAN+rVV10 single point on a slab in our DFT code, with a search for lower electronic states, 2 runs (96 to 106 atoms): 514 to 620 s each on 16 vCPUs (Intel Xeon).", "optB88-vdW single point on a slab in our DFT code, with a search for lower electronic states, 2 runs (96 to 106 atoms): 78 to 128 s each on 16 vCPUs (AMD EPYC).", "RPBE single point on a slab in our DFT code, with a search for lower electronic states, 2 runs (96 to 106 atoms): 72 to 153 s each on 16 vCPUs (AMD EPYC, Intel Xeon).", "searches for saddles and their ends with a learned potential, and not DFT (106 atoms): 21 s on one shared H100.", "rev-vdW-DF2 force constants of an adsorbate by finite differences in our DFT code, 2 runs (106 atoms): 638 to 851 s each on 16 vCPUs (AMD EPYC)."]}